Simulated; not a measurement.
{"formula": "Ba3Tb2P4S16", "space_group": "Pbcn", "property": "relaxed structure and ground state", "method": {"name": "r²SCANh", "program": "our DFT code", "in_general": "The crystal is relaxed with density functional theory in our DFT code, a plane-wave PAW code, using r²SCANh, a hybrid of r²SCAN with a tenth of exact exchange, with spin. DFT starts from a learned potential's guess (PET-MAD or PET-OMat) where that lies near the starting structure, and from the starting structure too where the guess goes far. A few collinear magnetic orders are tried wherever a moment survives, and the relaxation keeps the starting symmetry unless such an order lowers it. All this is at 0 K, for perfectly ordered crystals, without zero-point energy, spin–orbit coupling, a Hubbard U or long-range dispersion forces. Here r²SCAN relaxes each crystal first and searches its magnetic orders. r²SCANh then relaxes it again on a coarser k-mesh, and its energy is corrected to the usual mesh by the change that r²SCAN shows between the two. That leaves an error of about 2 meV per atom in an insulator, and up to 20 in a metal. Where both functionals give a crystal no moments and a gap of over 0.15 eV, and r²SCAN shows that the coarser mesh displaces its structure, that is corrected in the same way.", "caveats": ["Holding 4f in the core can leave false steps in formation energy against La and Lu, which keep it in the valence. We haven't measured them in r²SCANh. A frozen 4f shell overstates the lanthanides' contraction. In our r²SCAN tests against measured cells, insulators' volumes were typically 2% too large with Pr or Nd and 1 to 2% too small with Dy to Tm, against 0.5% too large with Y, La or Lu.", "Our PAW files hold the 4f electrons of Tb in the core, as those of a trivalent ion, so its 4f moments and levels are left out unless a method treats that shell by name."]}, "notes": ["Tb is calculated as trivalent, with its 4f electrons held in the core, so their moment and levels are left out. Its PAW file is pslibrary's, regenerated by Quantum ESPRESSO 7.5's atomic code with an added f projector that was set by agreement with VASP.", "Holding 4f in the core can leave false steps in formation energy against La and Lu, which keep it in the valence. We haven't measured them in r²SCANh. A frozen 4f shell overstates the lanthanides' contraction. In our r²SCAN tests against measured cells, insulators' volumes were typically 2% too large with Pr or Nd and 1 to 2% too small with Dy to Tm, against 0.5% too large with Y, La or Lu."], "structure": {"cell": {"a": 19.28, "b": 10.355, "c": 12.718}, "sites": [["Ba", "4c", 0, 0.1171, 0.25], ["Ba", "8d", 0.2272, 0.2103, 0.6081], ["Tb", "8d", 0.0735, 0.372, 0.8876], ["P", "8d", 0.1027, 0.4959, 0.1399], ["P", "8d", 0.131, 0.063, 0.9515], ["S", "8d", 0.0171, 0.3884, 0.0998], ["S", "8d", 0.0324, 0.1193, 0.9148], ["S", "8d", 0.0688, 0.3206, 0.6691], ["S", "8d", 0.1468, 0.0699, 0.1115], ["S", "8d", 0.1499, 0.1143, 0.3944], ["S", "8d", 0.1519, 0.4346, 0.2688], ["S", "8d", 0.1674, 0.4943, 0.515], ["S", "8d", 0.1917, 0.2076, 0.8865]], "relaxed_in": "r²SCANh", "starting_structure": "a measured one from the Crystallography Open Database", "before_relaxation": {"space_group": "Pbcn", "cell": {"a": 19.113, "b": 10.261, "c": 12.616}, "sites": [["Ba", "4c", 0, 0.1196, 0.25], ["Ba", "8d", 0.2278, 0.2111, 0.6112], ["Tb", "8d", 0.0736, 0.3715, 0.887], ["P", "8d", 0.1027, 0.4954, 0.1397], ["P", "8d", 0.1312, 0.0609, 0.9514], ["S", "8d", 0.0163, 0.3868, 0.1001], ["S", "8d", 0.0316, 0.1175, 0.9142], ["S", "8d", 0.0695, 0.3189, 0.6675], ["S", "8d", 0.1469, 0.0689, 0.1127], ["S", "8d", 0.1503, 0.1181, 0.3945], ["S", "8d", 0.1528, 0.4327, 0.2698], ["S", "8d", 0.1684, 0.4938, 0.5139], ["S", "8d", 0.1929, 0.2058, 0.8854]]}}, "values": {"volume_Å3_per_atom": 25.39, "density_g_per_cm3": 3.58, "formation_energy_eV_per_atom": -1.418, "band_gap_eV": 3.38, "least_direct_gap_eV": 3.4, "magnetic_order_without_4f_moments": "none"}, "measured": ["The calculation began from the structure of COD 4000674 (Klawitter et al., Chemistry of Materials, 2005, doi:10.1021/cm051860n)."], "notes_on_the_results": {"notes": ["Relaxed Ba₃Tb₂P₄S₁₆: space group Pbcn, 100 atoms in the primitive cell, 25.39 Å³ per atom, 3.58 g/cm³", "Neighbours: Ba1 has 8 S at 3.28 to 3.42 Å [distorted BaS₈ cube]. Ba2 has 9 S at 3.24 to 3.61 Å. Tb has 8 S at 2.76 to 3.04 Å. P1 and P2 have 4 S at 2.00 to 2.07 Å. S1 and S3 have 1 P at 2.04 to 2.06 Å, 2 Tb at 2.83 to 3.04 Å and 1 Ba at 3.35 to 3.41 Å. S2 and S6 have 1 P at 2.00 to 2.04 Å, 1 Tb at 2.76 to 2.93 Å and 1 Ba at 3.28 to 3.44 Å. S4 has 1 P at 2.06 Å and 3 Ba (1 at 3.29, 1 at 3.33 and 1 at 3.37 Å). S5 has 1 P at 2.01 Å and 2 Ba at 3.25 and 3.42 Å. S7 and S8 have 1 P at 2.02 to 2.07 Å, 1 Tb at 2.80 to 2.84 Å and 2 Ba at 3.24 to 3.61 Å. The shortest Ba–P distance is 3.90 Å.", "Formation energy: −1.418 eV per atom, from bcc Ba (space group Im-3m), hcp Tb (space group P6_3/mmc, with weak ferromagnetic 5d moments in r²SCANh), black P (space group Cmce; measured enthalpies usually start from red P or else from white P, which lies higher) and orthorhombic S₈ (space group Fddd).", "Magnetism: no moments. Tb's 4f moment is left out, since its 4f electrons are held in the core.", "r²SCAN had relaxed the crystal to 25.43 Å³ per atom.", "Band gap (r²SCANh): 3.38 eV, indirect, from Γ to a point near k = (0.03, 0.27, 0.27). At their nearest, the two edges' k-points lie 0.21 Å⁻¹ apart. The least direct gap is 3.40 eV, at a point near k = (0, 0, 0.18). On this structure r²SCAN's gap is 2.75 eV, and its least direct gap is 2.76 eV. Here k is in the reciprocal axes of the conventional cell."]}, "run_times": {"this_calculation": ["The learned potential PET-OMat, first guess at the structure, which DFT may not use (100 atoms): 12 s on 4 vCPUs (Intel Xeon).", "Our DFT code, r²SCAN single point, 4 runs (100 atoms): from 18 s (2 k-points) to 2.0 min (18 k-points) on 16 vCPUs, summing to 3.7 min.", "Our DFT code, r²SCAN relaxation (100 atoms, 4 k-points, 6 steps): 55 s on 16 vCPUs (Intel Xeon).", "Our DFT code, r²SCANh relaxation (100 atoms, 2 k-points, 5 steps): 3.3 h on 32 vCPUs (Intel Xeon).", "Our DFT code, r²SCAN single point with band energies, 3 runs (100 atoms, 4 k-points): from 2.2 min (bands at 20 k-points) to 2.6 min (bands at 25 k-points) on 16 vCPUs, summing to 7.2 min.", "Our DFT code, r²SCANh single point with band energies (100 atoms, 2 k-points, bands at 2 k-points): 2.9 h on 32 vCPUs (Intel Xeon).", "Together these used 201 vCPU-hours."]}}